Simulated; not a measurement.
{"property": "binding of a point defect to a dislocation", "host": "GaN", "host_structure": "wurtzite", "dislocation": "threading screw (c-type) dislocation", "burgers_vector": "[0001], 5.18 Å long", "line": "[0001]", "form": "a bonding that the learned potential proposed", "defect": "interstitial Ni", "series": ["Interstitials at the threading screw (c-type) dislocation in GaN, by defect", "Interstitial Ni at the dislocations of GaN, by dislocation"], "definition": "The defect's energy in the perfect crystal less that at its best place found at the core, each over the same cell without it, so that a positive value means attraction. The defect is defined by the atoms added and removed, and may take any shape. The main value has the Fermi level at the middle of each method's own gap, and on each side the charge that HSE06 makes stable there, among those found. The cores' own bands keep their filling.", "cell": "A periodic cell of 672 atoms, 10.4 Å long along the line, has two straight dislocations of opposite sign. Each lies 18 Å from the nearest other, and the cell was strained to cancel its mean stress, except along the line. One dislocation takes the defect.", "method": "Plane-wave PAW DFT in our DFT code, at 0 K, with no vibrations or spin–orbit coupling. Every run has a cutoff of 330 eV (the middle of its fade, and below the program's default for many elements) and Gaussian smearing of 0.01 eV. r²SCAN relaxed the structures, at its own lattice. The values in HSE06 and a dielectric-dependent r²SCAN hybrid (18.4% exact exchange, which is 1/ε∞ in r²SCAN) are single points on those. Each supercell's energy follows our DFT code's search for lower electronic states, magnetic ones included. The reference is a perfect supercell of 672 atoms with the same length along the line. Forces are under 0.02 eV/Å, at the k-point (¼, ¼, ¼). Charged cells have Kumagai and Oba's correction, with r²SCAN's static permittivity (a mean of 9.9), and the two cells are aligned by the potential at the atoms farthest from the cores. A charge counts only where our own test finds its carriers bound to the defect, and not spread through the cell or along a core. A carrier that only a hybrid's own relaxation would trap is missed.", "search": "At the core the learned potential PET-OMat made 96 relaxations, from unlike hollows and other places and from random leaps. At each charge of the main search another learned potential relaxed 76 starts. In 288 more in all, the interstitial had changed places with a near atom. DFT relaxed 26 structures: the lowest of those, and at other charges its own lowest and some with a bond opened. The perfect crystal was searched likewise, with 4 in DFT.", "known_errors": "This kind of calculation missed its small check against measurements. In Si, r²SCAN binds neutral O 44% and neutral B 90% more strongly than measured, and neutral Au 53% more weakly, though measurements average over sites. A weaker check of sites, mostly against images of nitride alloys, passed with 9 of 10: in eight cases in GaN, AlN and diamond (four from one experiment) r²SCAN puts the solute on the observed side of the core, as its size alone would, and in GaN it picks the dislocation that gathers more Al, but not the one that gathers more Mg. Binding energies in other hosts, and the charge levels, are unchecked. In 15 repeats, a cell with 1.8 times the atoms changed r²SCAN's binding by 0.025 eV (3%) on average, and by up to 0.08 eV (20%) for a charged dopant in GaAs. In 5, a longer line changed it by 0.016 eV (1%) on average. In 29 random cases, two searches from different seeds, one twice as wide and neither with exchanges of atoms, gave main values within 0.05 eV in 25. For a vacancy and an interstitial in SiC they differed by 0.6 and 0.7 eV (19 and 66%). In 6 cases the energy at some charge differed by over 0.1 eV, so the other charges and the levels are less sure. On 67 bindings in 14 semiconductors, r²SCAN in VASP differed by 0.024 eV (2%) on average, and at most by 0.18 eV (43%), for Cu in InP. That leaves out five in which VASP ended in another spin state, and those in which it gave no value. In 58 tests of r²SCAN, PBEsol and RPBE on small cells, these settings gave forces within 0.5% of those at 600 eV with the default cores.", "charge": {"at_the_core": 1, "in_the_perfect_crystal": 1}, "binding_energy_eV": {"r²SCAN": 4.02, "HSE06": 3.45, "dielectric-dependent r²SCAN hybrid": 3.64}, "agreement": "All find attraction. They span 0.57 eV, or 15% of their mean size.", "by_charge": {"+2": {"r²SCAN at the core": "3 N + 1 Ga at 1.84–2.21 Å, 0.0 μB, but not stable while the clean core is neutral, so the core itself may hold these carriers", "r²SCAN in the perfect crystal": "6 N + 3 Ga at 2.08–2.34 Å, 2.0 μB"}, "+1": {"r²SCAN at the core": "2 N at 1.77–1.82 Å, 1.0 μB", "r²SCAN in the perfect crystal": "3 N + 2 Ga at 1.84–2.24 Å, 1.0 μB", "binding_eV": {"r²SCAN": 4.02, "HSE06": 3.45}}, "0": {"r²SCAN at the core": "2 N at 1.81–1.83 Å, 0.0 μB", "r²SCAN in the perfect crystal": "3 N + 3 Ga at 1.88–2.33 Å, 0.0 μB", "binding_eV": {"r²SCAN": 4.15, "HSE06": 4.09}}, "−1": {"r²SCAN at the core": "3 N + 4 Ga at 2.00–2.46 Å, 1.0 μB", "r²SCAN in the perfect crystal": "not calculated"}, "−2": {"r²SCAN at the core": "3 N + 2 Ga at 1.87–2.28 Å, 0.0 μB, but not stable while the clean core is neutral, so the core itself may hold these carriers", "r²SCAN in the perfect crystal": "not calculated"}}, "charge_levels": {"about": "Transitions between the charges that count, in eV above the perfect crystal's valence edge, so with no shallow, hydrogen-like ones. HSE06 has only the charges that r²SCAN makes stable in or near its gap, at the core or in the crystal. The core's are given only within the window in which the clean core stays neutral, as judged by the clean array's bands and by opening a bond to trap two carriers, with like trials of one.", "r²SCAN": {"crystal's_gap": 2.37, "in_the_perfect_crystal": {"+2/+1": 0.76, "+1/0": 1.49}, "window": [1.02, 2.25], "at_the_core": {"+1/0": 1.36, "0/−1": 2.06}, "binding_eV_with_the_Fermi_level_at_the_window's_ends": [4.02, 4.34]}, "HSE06": {"crystal's_gap": 3.21, "in_the_perfect_crystal": {"+2/+1": 1.3, "+1/0": 2.35}, "window": [1.36, 3.07], "at_the_core": {"+1/0": 1.71, "0/−1": 2.53}, "binding_eV_with_the_Fermi_level_at_the_window's_ends": [3.45, 4.63]}}, "by_place": {"about": "r²SCAN's binding at each unlike place that it relaxed, with the charge 0 there and in the perfect crystal.", "columns": ["x from the core's middle (Å)", "y", "the clean site's volume (% over the crystal's)", "nearest atoms", "binding (eV)"], "rows": [[0.9, 0.1, 0.1, "2 N at 1.81–1.83 Å", 4.15], [0.1, -0.1, 2.2, "3 N + 1 Ga at 1.77–2.20 Å", 4.11], [1.5, 2.8, 0.3, "3 N + 1 Ga at 1.84–2.19 Å", 4.06], [0.1, -0.1, 0.5, "2 N at 1.82–1.83 Å", 4.05], [2.3, 0.8, 1.0, "3 N + 1 Ga at 1.84–2.23 Å", 3.96], [-1.0, 0.6, -0.1, "3 N + 1 Ga at 1.85–2.29 Å", 2.67]]}, "structures_in_r²SCAN": {"about": "Of the main states. Atoms are given in Å from the guest, with z along the line, and at the core y normal to {1-100}. The crystal's nearest neighbours are 1.95 Å apart. An interstitial's clean site is the six nearest atoms of the clean cell. A Löwdin charge depends on its basis, and suits only a comparison of the two places.", "clean_core": {"period_ang": 5.18, "in_5.18_ang_of_line": {"rings_of_3_4_5_or_7_atoms": {"4": 2, "7": 12}, "atoms_without_their_four_usual_neighbours": {"Ga bonded to 1 Ga and 3 N": 2, "N bonded to 3 Ga and 1 N": 2}}, "shortest_and_longest_bonds_ang": {"Ga–N": [1.88, 2.18], "Ga–Ga": [2.25, 2.25], "N–N": [1.48, 1.48]}, "least_and_greatest_bond_angle_deg": [73, 135]}, "at_the_core": {"ang_from_the_core's_middle": 0.2, "clean_site's_Voronoi_volume_percent_over_the_crystal's": 0.2, "electron's_potential_energy_at_the_clean_site_over_the_far_atoms'_eV": -0.27, "nearest_atoms": "2 N at 1.77–1.82 Å", "host_atoms_that_moved_over_0.3_bonds": 1, "Lowdin_charge_e": 0.86, "moment_added_to_the_cell_muB": 1.0, "guest's_Hirshfeld_moment_muB": 0.46, "charge_correction_eV": 0.05, "atoms": ["Ni 0.00 0.00 0.00", "N 1.27 0.65 -1.06", "N -1.77 0.38 0.20", "Ga 1.99 0.51 1.28", "Ga 0.12 -2.43 -0.03", "Ga -1.73 0.43 -1.78", "N 1.68 -0.15 -2.10", "Ga 0.20 -0.68 2.63", "Ga -1.61 2.28 0.43", "Ga -0.08 -0.95 -2.68", "Ga 1.62 2.52 -0.55", "N 0.26 -2.46 1.91", "N 1.65 2.40 1.36", "N -0.13 3.24 -0.71", "Ga -3.18 -0.51 1.24", "N 3.39 -0.49 0.40"]}, "in_the_perfect_crystal": {"nearest_atoms": "3 N + 2 Ga at 1.84–2.24 Å", "host_atoms_that_moved_over_0.3_bonds": 0, "Lowdin_charge_e": 0.88, "moment_added_to_the_cell_muB": 1.0, "guest's_Hirshfeld_moment_muB": 0.73, "charge_correction_eV": 0.05, "atoms": ["Ni 0.00 0.00 0.00", "N 1.57 0.91 0.28", "N -0.15 -1.96 0.32", "N -1.77 0.85 0.32", "Ga 1.60 -1.13 1.09", "Ga -0.17 1.95 1.09", "Ga -1.84 -1.06 1.05", "Ga 1.53 0.88 -1.73", "Ga -0.13 -1.94 -1.69", "Ga -1.75 0.86 -1.69", "N 1.49 -1.00 -2.29", "N -0.12 1.79 -2.29", "N -1.73 -1.00 -2.28", "N 1.49 -1.00 2.98", "N -0.12 1.80 2.98"]}}, "run_times": ["r²SCAN relaxation of the host alone in the dipole's cell, with a search for lower electronic states, in our DFT code (672 atoms): 733 s on 32 vCPUs (AMD EPYC).", "a search of a defect's sites and shapes, with the learned potential PET-OMat, 2 runs (672 atoms): 323 to 608 s each on 16 vCPUs (AMD EPYC).", "r²SCAN relaxation of the defect in the dipole's cell, with a search for lower electronic states, in our DFT code, 26 runs (673 atoms): 1,347 to 6,233 s each on 32 vCPUs (AMD EPYC, Intel Xeon).", "relaxations with a learned potential, and not DFT, 17 runs (673 atoms): 9 to 57 s each on one shared H100.", "r²SCAN relaxation of the host after the guest has left, in the dipole's cell, with a search for lower electronic states, in our DFT code, 4 runs (672 atoms): 45 to 66 s each on one H100.", "HSE06 single point of the defect in the dipole's cell, with a search for lower electronic states, in our DFT code, 5 runs (673 atoms): 110 to 221 s each on one H100.", "HSE06 single point of the host alone in the dipole's cell, with a search for lower electronic states, in our DFT code (672 atoms): 83 s on one H200.", "r²SCAN relaxation of carriers that the clean core traps, in the dipole's cell, with a search for lower electronic states, in our DFT code, 8 runs (672 atoms): 875 to 9,835 s each on 32 vCPUs (AMD EPYC, AMD EPYC 9755, Intel Xeon).", "HSE06 single point of carriers that the clean core traps, in the dipole's cell, with a search for lower electronic states, in our DFT code (672 atoms): 83 s on one H200.", "HSE06 single point of carriers that the clean core traps, in the dipole's cell, with a search for lower electronic states, in our DFT code, which lacked memory, which ended unfinished, 2 runs: 1,740 to 2,451 s each on 60 vCPUs (AMD EPYC).", "HSE06 single point of carriers that the clean core traps, in the dipole's cell, with a search for lower electronic states, in our DFT code, 2 runs (672 atoms): 4,085 to 4,305 s each on 32 vCPUs (Intel Xeon).", "dielectric-dependent r²SCAN hybrid single point of the defect in the dipole's cell, with a search for lower electronic states, in our DFT code (673 atoms): 273 s on one H100.", "dielectric-dependent r²SCAN hybrid single point of the host alone in the dipole's cell, with a search for lower electronic states, in our DFT code (672 atoms): 111 s on one H100.", "r²SCAN relaxation of the host alone in the perfect supercell, with a search for lower electronic states, in our DFT code (672 atoms): 531 s on 32 vCPUs (AMD EPYC).", "r²SCAN relaxation of the defect in the perfect supercell, with a search for lower electronic states, in our DFT code, 4 runs (673 atoms): 1,841 to 3,008 s each on 32 vCPUs (AMD EPYC, Intel Xeon).", "HSE06 single point of the defect in the perfect supercell, with a search for lower electronic states, in our DFT code, 3 runs (673 atoms): 93 to 207 s each on one H200.", "HSE06 single point of the host alone in the perfect supercell, with a search for lower electronic states, in our DFT code (672 atoms): 81 s on one H100.", "dielectric-dependent r²SCAN hybrid single point of the defect in the perfect supercell, with a search for lower electronic states, in our DFT code (673 atoms): 213 s on one H200.", "dielectric-dependent r²SCAN hybrid single point of the host alone in the perfect supercell, with a search for lower electronic states, in our DFT code (672 atoms): 99 s on one H200."]}